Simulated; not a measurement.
{"formula": "Bi2AsS2", "space_group": "C2/m", "property": "self-trapping of a carrier as a small polaron", "of": {"carrier": "hole"}, "method": {"name": "r²SCAN+rVV10 supercell at one k-point, searched from several distortions in PBEsol, with the carrier's self-interaction avoided by taking its energy from an orbital of the distorted, neutral cell and its forces from a run with a twentieth of it", "program": "VASP 6.6.1, with our DFT code for the permittivities", "known_error": "In 34 cases in oxides and halides, of which only three were free holes, it agreed with measurement on whether a carrier traps itself."}, "notes": ["Only a few of the crystal's bonds and sites were distorted, so a trap elsewhere isn't ruled out.", "The values leave out spin–orbit coupling.", "The remaining notes are on the crystal's structure and ground state.", "Without spin–orbit coupling, the gap in r²SCAN+rVV10 of a compound of Pb, Bi or Po can be far wider than the real one, as it is in PbTe and Bi₂Te₃.", "With spin–orbit coupling a gap in r²SCAN+rVV10 is usually too narrow, so it needn't be nearer the real one than the gap without."], "structure": {"cell": {"a": 10.841, "b": 4.057, "c": 12.699, "beta": 112.94}, "sites": [["Bi", "4i", 0.087, 0, 0.3975], ["Bi", "4i", 0.2736, 0, 0.8331], ["As", "4i", 0.1152, 0, 0.0088], ["S", "4i", 0.3317, 0, 0.4211], ["S", "4i", 0.4737, 0, 0.7634]], "relaxed_in": "r²SCAN+rVV10", "starting_structure": "a calculated one, made by putting other elements into a structure from the Materials Project or the Crystallography Open Database and relaxing it with the learned potential PET-OMat"}, "values": {"trapping_energy_eV": 0.0}, "ground_state": {"method": "r²SCAN+rVV10", "program": "our DFT code", "energy_above_hull_meV_per_atom": 15, "magnetic_order": "none"}, "notes_on_the_results": {"notes": ["The supercell has 50 atoms, and its images lie 10.8 Å apart. In that cell, at one mean-value k-point, away from Γ, VASP relaxed six starting distortions with PBEsol, in which none bound the hole, and then the likeliest of them with r²SCAN+rVV10. In r²SCAN+rVV10, at that k-point, the undistorted cell's highest filled orbital is 51% on Bi, 32% on As and 17% on S, counting only what lies within spheres about the atoms.", "No self-trapped hole was found. From the likeliest starting structure it spread too far to count as localised in both functionals, even when the forces that it exerts on the atoms were artificially increased. So the trapping energy is given as 0. A large polaron, wider than the cell, isn't ruled out.", "A starting distortion around a single atom was calculated for Bi, As and S. A lower state may have been missed, since the starting structures covered one of the two sites of S."]}, "run_times": {"this_property": ["Our DFT code, r²SCAN single point, 2 runs (10 atoms): 8 s (36 k-points) and 12 s (180 k-points) on 4 vCPUs (Intel Xeon).", "Our DFT code, r²SCAN single point with band energies, 2 runs (10 atoms, 108 k-points): 22 s (bands at 145 k-points) and 22 s (bands at 39 k-points) on 4 vCPUs.", "Our DFT code, r²SCAN DFPT permittivity and Born charges with their ground state (10 atoms, 40 k-points): 2.0 min on 16 vCPUs (AMD EPYC).", "Our DFT code, r²SCAN DFPT Γ-point phonons with their ground state (10 atoms, 40 k-points): 7.0 min on 16 vCPUs (AMD EPYC)."]}}